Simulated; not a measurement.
{"material": "amorphous SiO₂/largely crystalline HfO₂ with an oxide layer of 50% P and 50% Y", "family": "dipole layers between amorphous silica and largely crystalline hafnia", "design": {"dopant": "P", "codopant": "Y", "share": 50}, "added_cations_1e14_per_cm2": {"P": 3.63, "Y": 3.63}, "method": "Learned potentials made this structure. NEP89 quenched the two films, and PET-MAD relaxed them, and then, with every mass set to 25 u, melted the middle of the stack at 5000 K, held it at 3200 K for 4.5 ps, cooled it to 1400 K in 9 ps and then to 100 K, and relaxed it. r²SCAN at 500 eV (PAW, Γ point, dipole correction) then relaxed it for up to 12 steps, towards 0.12 eV/Å. Atoms tagged 0 stayed where the potentials put them, and those tagged 2 moved as one body. A threshold shift is the vacuum step of a blank, which is the same stack with a layer of HfO₂, less this stack's. In trials with P alone, no chain of bonds joined the silica to the hafnia in 3 of 16 cells. The shift of such a cell is that of two separate faces with the oxide between them, and not of a bonded gate stack.", "check_against_measurements": "This method missed its check: for six elements, differences between mean shifts were 0.32 V off, where 0.25 was allowed and predicting no change gives 0.44. That supports a large change's direction, and not its size. The other quantities are unchecked. No measured shift was compared for P. Measured with Y alone, in other stacks: −0.14 V for 0.1 nm of its oxide, and −0.22 V for 0.7 nm (Zheng et al., IEEE Transactions on Electron Devices, 2022).", "limits": "There is no silicon channel, gate metal or fixed charge, and the layer was put at the interface by hand. The potentials have no explicit long-range electrostatics. PET-MAD's energies favour large dipoles more than r²SCAN's do, so it probably exaggerates differences between layers. The slab's free faces can set its gap.", "note": "This is one small glass. Its step scatters by about 0.8 V from glass to glass, so only the mean of many is a prediction. A state's shares are as the DFT code divides it among the atoms, and another division would give other shares.", "caution": "Some of these results are doubtful; see the notes after them.", "zero_of_the_shifts": "The blank only adds HfO₂ to HfO₂, which should shift nothing, yet its vacuum step lies 0.26 ± 0.05 V from that of the stack with no layer, for an unknown cause. So the zero of these shifts is unsure by about that much, and those from the blank were mostly more negative than the measured ones.", "threshold_shift_of_all_cells_V": {"mean": -0.352, "standard_error": 0.103, "cells": 126, "mean_from_the_stack_with_no_layer": -0.091}, "r2SCAN": {"vacuum_step_hafnia_less_silica_eV": -0.567, "slab_gap_eV": 3.506, "highest_filled_state_shares": {"Si": 0.0, "O": 0.95, "Hf": 0.05, "P": 0.0, "Y": 0.0}, "lowest_empty_state_shares": {"Si": 0.0, "O": 0.44, "Hf": 0.55, "P": 0.0, "Y": 0.01}, "threshold_shift_V": -0.593, "largest_force_left_eV_per_angstrom": 0.111, "dopants": {"P": {"effective_coordination_number": 3.96, "oxygen_bond_angstrom": 1.538, "share_of_its_oxygens_on_Si": 0.12, "share_of_its_oxygens_on_Hf": 0.75}, "Y": {"effective_coordination_number": 5.32, "oxygen_bond_angstrom": 2.271, "share_of_its_oxygens_on_Si": 0.68, "share_of_its_oxygens_on_Hf": 0.36}}, "Si_O_Si_bridges": 41, "oxygens_on_one_Si": 14, "O_O_bonds": 0}, "structure_from_the_learned_potentials": {"cell_angstrom": [10.5, 10.5, 30.0], "elements": "Si Si O O Si O Si O Si Si O O O O O O Si O O Si O O Si O O O O O Si O O O O Si O O Si Si O O Si O Si Si O O Si Si O O O O O O Si O O O O O O O Si O O Si O Si Si O O Si O O O O O O Hf O Hf O O O Hf O O O O O O O Hf O O Hf O O O Hf O Hf Hf Hf Hf O Hf O Hf Hf O Hf O O O O O Hf O O Hf Hf O O Hf Hf O O O O O O O O O Hf Hf O O O Hf O Hf Hf O P O O Y O O O O O O O P O Y P Y O Y O P O O O", "tags": "010100001110000111011110010011111110011000011100010101100011100111101110222111122111211111221222111121221221211221212112212121111211122211211112111111111111111111111111", "positions_angstrom": [[4.026, 0.804, 6.118], [8.556, 3.172, 15.474], [7.85, 9.579, 5.272], [7.88, 3.996, 8.724], [6.425, 9.243, 6.03], [7.815, 1.216, 8.486], [9.622, 6.257, 5.948], [5.628, 2.714, 8.766], [1.341, 9.742, 11.237], [2.867, 2.646, 10.467], [1.069, 5.606, 11.676], [0.784, 2.546, 5.428], [5.471, 4.987, 5.479], [0.204, 5.222, 5.247], [9.85, 6.064, 7.566], [8.12, 6.567, 9.802], [7.215, 2.548, 9.223], [3.886, 1.587, 11.132], [6.724, 6.075, 7.54], [7.258, 5.497, 8.941], [10.47, 4.298, 9.718], [3.653, 4.006, 10.147], [0.445, 4.178, 11.267], [9.876, 7.841, 5.601], [8.093, 5.905, 5.438], [4.686, 4.198, 12.963], [2.8, 4.302, 5.367], [1.184, 4.244, 7.44], [6.502, 10.391, 13.844], [3.254, 1.895, 13.637], [1.361, 6.411, 9.172], [2.28, 2.082, 9.093], [4.479, 7.559, 13.651], [4.804, 4.091, 9.021], [5.813, 5.196, 9.731], [3.598, 0.368, 7.652], [8.024, 10.09, 8.396], [1.776, 6.755, 10.723], [2.504, 10.242, 12.292], [4.524, 2.376, 5.962], [1.084, 0.961, 5.731], [5.212, 10.276, 5.646], [9.383, 9.387, 5.842], [7.765, 7.953, 10.679], [7.589, 3.924, 14.42], [4.864, 3.525, 17.751], [1.238, 4.073, 5.828], [2.177, 0.593, 8.441], [4.113, 4.438, 7.619], [9.943, 9.123, 14.126], [6.049, 7.687, 5.632], [3.335, 6.797, 10.862], [2.629, 0.649, 5.25], [6.31, 7.747, 11.244], [3.746, 0.764, 12.515], [6.734, 9.429, 7.632], [9.28, 9.691, 7.447], [1.032, 0.646, 7.318], [1.754, 10.167, 9.71], [1.647, 3.022, 11.491], [1.13, 8.16, 11.215], [10.432, 10.447, 5.149], [4.257, 4.004, 6.062], [5.189, 0.161, 12.903], [9.963, 3.587, 12.414], [9.283, 9.498, 12.724], [8.804, 8.18, 11.929], [0.467, 5.274, 8.46], [3.908, 3.422, 14.088], [7.927, 0.044, 12.953], [4.782, 3.176, 15.457], [6.55, 6.152, 5.945], [5.518, 9.754, 24.039], [7.983, 8.335, 22.696], [2.968, 9.878, 24.152], [6.658, 3.486, 20.063], [0.756, 5.054, 17.603], [0.245, 1.17, 22.167], [3.686, 0.208, 18.494], [10.491, 9.906, 24.195], [9.819, 1.331, 23.842], [9.213, 9.456, 19.251], [0.186, 8.155, 22.082], [4.394, 6.54, 19.813], [9.586, 4.669, 23.709], [1.205, 8.236, 18.006], [2.067, 8.218, 15.591], [7.188, 6.601, 20.646], [5.449, 8.179, 21.923], [0.294, 4.795, 22.011], [3.079, 6.535, 24.08], [8.007, 4.483, 22.525], [5.774, 1.74, 16.77], [0.583, 2.994, 23.989], [8.452, 6.361, 24.17], [6.739, 9.939, 22.469], [7.076, 8.434, 18.357], [6.402, 9.976, 20.493], [8.686, 1.34, 20.497], [3.026, 4.042, 17.036], [5.547, 1.279, 22.233], [5.767, 7.941, 19.897], [4.222, 8.218, 23.59], [1.912, 2.99, 22.463], [0.066, 1.284, 20.028], [2.735, 8.244, 22.176], [1.624, 9.941, 22.546], [9.552, 3.798, 19.591], [4.274, 1.031, 23.843], [6.823, 1.458, 20.055], [5.147, 1.392, 18.896], [9.644, 8.01, 23.747], [0.392, 6.421, 24.051], [5.348, 4.951, 21.968], [2.813, 4.783, 22.235], [0.816, 0.195, 16.163], [5.8, 1.722, 24.851], [4.88, 4.68, 19.733], [4.779, 8.274, 16.09], [8.67, 2.941, 24.551], [6.948, 6.31, 22.652], [0.778, 4.769, 19.836], [8.058, 0.851, 23.121], [1.324, 2.82, 20.485], [4.342, 4.918, 23.744], [8.104, 5.142, 19.457], [1.842, 1.008, 18.379], [4.079, 8.819, 18.669], [6.529, 1.014, 14.987], [3.499, 2.995, 23.914], [1.126, 10.013, 20.453], [9.711, 6.412, 19.618], [1.583, 6.592, 20.396], [5.571, 6.747, 24.027], [2.752, 1.126, 22.322], [1.706, 6.445, 22.482], [0.328, 8.114, 19.806], [10.112, 1.624, 17.923], [6.031, 4.274, 24.531], [4.158, 0.558, 16.685], [0.183, 8.688, 15.912], [3.684, 5.83, 16.701], [3.093, 7.683, 17.116], [6.86, 2.788, 23.611], [6.285, 6.55, 15.03], [5.428, 7.788, 14.797], [9.361, 2.02, 14.66], [1.532, 2.512, 16.431], [8.038, 2.522, 12.768], [6.495, 8.889, 14.404], [7.543, 2.947, 16.73], [7.379, 2.457, 10.805], [10.22, 6.652, 15.941], [10.41, 10.352, 11.826], [2.529, 4.08, 14.7], [8.864, 9.275, 16.816], [8.131, 9.524, 18.129], [6.315, 5.5, 18.466], [6.252, 4.928, 16.386], [0.89, 1.314, 17.173], [4.975, 6.219, 11.941], [8.645, 5.371, 17.385], [0.93, 2.713, 14.118], [2.833, 4.336, 19.02], [10.028, 5.382, 16.72], [9.926, 4.155, 15.716], [7.398, 0.433, 18.112], [8.088, 9.316, 9.806]]}, "structure_after_r2SCAN": {"cell_angstrom": [10.5, 10.5, 30.0], "elements": "Si Si O O Si O Si O Si Si O O O O O O Si O O Si O O Si O O O O O Si O O O O Si O O Si Si O O Si O Si Si O O Si Si O O O O O O Si O O O O O O O Si O O Si O Si Si O O Si O O O O O O Hf O Hf O O O Hf O O O O O O O Hf O O Hf O O O Hf O Hf Hf Hf Hf O Hf O Hf Hf O Hf O O O O O Hf O O Hf Hf O O Hf Hf O O O O O O O O O Hf Hf O O O Hf O Hf Hf O P O O Y O O O O O O O P O Y P Y O Y O P O O O", "tags": "010100001110000111011110010011111110011000011100010101100011100111101110222111122111211111221222111121221221211221212112212121111211122211211112111111111111111111111111", "positions_angstrom": [[4.026, 0.804, 6.118], [8.745, 3.034, 15.405], [7.85, 9.579, 5.272], [7.891, 3.979, 8.684], [6.425, 9.243, 6.03], [7.815, 1.216, 8.486], [9.622, 6.257, 5.948], [5.628, 2.714, 8.766], [1.431, 9.676, 11.184], [2.9, 2.608, 10.442], [1.167, 5.551, 11.648], [0.784, 2.546, 5.428], [5.471, 4.987, 5.479], [0.204, 5.222, 5.247], [9.85, 6.064, 7.566], [8.164, 6.534, 9.759], [7.215, 2.549, 9.208], [3.933, 1.518, 11.019], [6.724, 6.075, 7.54], [7.277, 5.477, 8.919], [10.486, 4.292, 9.713], [3.655, 3.986, 10.131], [0.496, 4.146, 11.247], [9.876, 7.841, 5.601], [8.093, 5.905, 5.438], [4.834, 4.096, 12.828], [2.8, 4.302, 5.367], [1.184, 4.244, 7.44], [6.635, 10.319, 13.674], [3.387, 1.793, 13.514], [1.388, 6.397, 9.151], [2.243, 2.077, 9.089], [4.582, 7.606, 13.525], [4.811, 4.088, 9.016], [5.837, 5.177, 9.717], [3.598, 0.368, 7.652], [8.024, 10.09, 8.396], [1.851, 6.706, 10.694], [2.614, 10.15, 12.218], [4.524, 2.376, 5.962], [1.084, 0.961, 5.731], [5.212, 10.276, 5.646], [9.383, 9.387, 5.842], [7.822, 7.917, 10.634], [7.757, 3.839, 14.392], [5.11, 3.373, 17.559], [1.238, 4.073, 5.828], [2.177, 0.593, 8.441], [4.113, 4.438, 7.619], [10.143, 9.01, 13.959], [6.049, 7.687, 5.632], [3.413, 6.763, 10.793], [2.629, 0.649, 5.25], [6.372, 7.714, 11.206], [3.862, 0.668, 12.393], [6.734, 9.429, 7.632], [9.28, 9.691, 7.447], [1.032, 0.646, 7.318], [1.822, 10.101, 9.662], [1.696, 2.971, 11.491], [1.204, 8.102, 11.198], [10.432, 10.447, 5.149], [4.257, 4.004, 6.062], [5.321, 0.07, 12.726], [10.006, 3.538, 12.364], [9.409, 9.425, 12.614], [8.905, 8.104, 11.84], [0.467, 5.274, 8.46], [4.019, 3.319, 13.925], [8.071, -0.024, 12.816], [4.872, 3.072, 15.308], [6.55, 6.152, 5.945], [5.875, 9.484, 23.764], [8.34, 8.064, 22.421], [3.325, 9.607, 23.877], [6.981, 3.307, 19.736], [1.061, 4.946, 17.328], [0.587, 0.844, 21.887], [3.93, 0.004, 18.435], [10.848, 9.635, 23.92], [10.176, 1.061, 23.567], [9.621, 9.378, 19.071], [0.542, 7.908, 21.81], [4.696, 6.333, 19.607], [9.943, 4.398, 23.434], [1.488, 8.032, 17.738], [2.418, 8.122, 15.366], [7.51, 6.355, 20.381], [5.799, 7.936, 21.647], [0.644, 4.54, 21.731], [3.436, 6.265, 23.804], [8.364, 4.212, 22.25], [5.929, 1.633, 16.645], [0.94, 2.724, 23.713], [8.809, 6.09, 23.895], [7.096, 9.669, 22.194], [7.518, 8.242, 18.165], [6.761, 9.741, 20.225], [9.016, 1.224, 20.281], [3.25, 3.888, 16.807], [5.904, 1.008, 21.958], [6.116, 7.71, 19.621], [4.579, 7.947, 23.315], [2.269, 2.72, 22.188], [0.374, 0.961, 19.76], [3.092, 7.974, 21.901], [1.981, 9.67, 22.27], [9.854, 3.624, 19.212], [4.631, 0.761, 23.568], [7.154, 1.266, 19.828], [5.395, 1.223, 18.758], [10.002, 7.74, 23.472], [0.749, 6.15, 23.776], [5.701, 4.675, 21.696], [3.17, 4.512, 21.96], [1.098, 0.072, 15.828], [6.157, 1.451, 24.576], [5.173, 4.48, 19.503], [5.146, 8.057, 15.977], [9.027, 2.67, 24.276], [7.305, 6.039, 22.377], [1.064, 4.52, 19.583], [8.415, 0.58, 22.846], [1.594, 2.535, 20.222], [4.699, 4.648, 23.469], [8.393, 4.948, 19.126], [2.074, 0.729, 18.113], [4.404, 8.631, 18.459], [6.651, 0.98, 14.779], [3.856, 2.725, 23.638], [1.601, 9.741, 20.173], [10.009, 6.226, 19.399], [1.919, 6.348, 20.118], [5.928, 6.477, 23.751], [3.109, 0.856, 22.046], [2.063, 6.174, 22.206], [0.677, 7.853, 19.573], [10.365, 1.399, 17.661], [6.388, 4.003, 24.255], [4.377, 0.375, 16.606], [0.516, 8.53, 15.673], [3.974, 5.665, 16.478], [3.393, 7.523, 16.905], [7.217, 2.518, 23.336], [6.454, 6.392, 14.595], [5.648, 7.69, 14.583], [9.485, 1.876, 14.541], [1.786, 2.358, 16.252], [8.107, 2.455, 12.721], [6.694, 8.818, 14.233], [7.738, 2.823, 16.66], [7.374, 2.475, 10.787], [10.564, 6.483, 15.593], [10.506, 10.319, 11.726], [2.648, 3.994, 14.516], [9.26, 9.144, 16.644], [8.513, 9.387, 17.949], [6.574, 5.389, 18.191], [6.404, 4.844, 16.114], [1.149, 1.118, 16.917], [5.046, 6.179, 11.894], [8.95, 5.334, 17.104], [1.04, 2.591, 13.983], [3.09, 4.12, 18.796], [10.33, 5.265, 16.445], [10.166, 3.978, 15.525], [7.722, 0.254, 17.929], [8.104, 9.305, 9.793]]}, "notes_on_the_results": {"known_limit": "The melt's height was fixed by an assumed volume for each oxide, mostly near its crystal's, so the added thickness largely repeats that input, and says little about which volumes suit a glass. Also, the blank's own HfO₂ opens about two Si–O–Si bridges a cell, and leaves about four more oxygens on one Si, so a gain in bridges against the blank needn't mean that a layer makes any. "}, "run_times": ["melt and quench of 2 cells with the learned potential PET-MAD, 64 runs (168 atoms): 2,067 to 4,628 s each on 4 vCPUs (AMD EPYC, Intel Xeon).", "r²SCAN relaxation, 128 runs (168 atoms): 126 to 1,154 s each on 16 vCPUs (AMD EPYC, Intel Xeon).", "HSE06 single point, 4 runs (168 atoms): 426 to 1,003 s each on 16 vCPUs (AMD EPYC, Intel Xeon)."]}